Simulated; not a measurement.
{"formula": "SrNb4Se8", "space_group": "C2/m", "property": "relaxed structure and formation energy", "method": {"name": "r²SCAN+rVV10", "program": "dft", "known_error": "On compounds with a large volume per atom in our tests, it missed measured formation enthalpies by 0.06 eV per atom and volumes by 1.7% on average. Its competing phases and elements may have used any of our builds. Put on one zero, their energies agreed within 0.13 meV per atom in nine of ten, but about one magnetic run in fifty ended in another state."}, "notes": ["A learned potential took the relaxation's first steps, and DFT finished it. No distortion of lower symmetry was looked for, except any that an order of spins or orbitals brings, so the crystal may be unstable against one.", "The hull is built from a list of measured and predicted phases of these elements, in the same method. Most of those were relaxed by a learned potential and then loosely by DFT, which in a few left the potential's cell as it was.", "In our tests the cohesive energies of 22 transition metals missed by 0.4 eV per atom on average, and a compound carries its elements' errors in proportion.", "A label such as Nb1 counts that element's sites, in the structure's order.", "The formation energy is relative to fcc Sr (ferromagnetic in r²SCAN+rVV10, unlike the real metal; the moments lower that metal by about 8 meV per Sr atom), bcc Nb and trigonal Se.", "Our list of phases has no other structure of this formula, so none was compared.", "r²SCAN+rVV10 can give a metal moments that are too large, or that the real one lacks, and can choose the wrong order."], "caution": "Some of these results are doubtful; see the notes after them.", "structure": {"cell": {"a": 12.342, "b": 7.179, "c": 9.337, "beta": 127.13}, "sites": [["Sr", "2a", 0, 0, 0], ["Nb", "4h", 0, 0.2976, 0.5], ["Nb", "4i", 0.2769, 0, 0.5043], ["Se", "4i", -0.0031, 0, 0.6768], ["Se", "4i", 0.4668, 0, 0.2455], ["Se", "8j", 0.236, 0.2568, 0.2851]], "relaxed_in": "r²SCAN+rVV10", "before_relaxation": {"source": "a calculated one from the Alexandria database", "space_group": "C2/m", "cell": {"a": 12.322, "b": 7.197, "c": 9.484, "beta": 126.55}, "sites": [["Sr", "2a", 0, 0, 0], ["Nb", "4h", 0, 0.2968, 0.5], ["Nb", "4i", 0.2705, 0, 0.4999], ["Se", "4i", 0.0008, 0, 0.6796], ["Se", "4i", 0.4718, 0, 0.253], ["Se", "8j", 0.2362, 0.2565, 0.2853]]}}, "values": {"formation_energy_eV_per_atom": -1.171, "energy_above_hull_meV_per_atom": 76, "cohesive_energy_eV_per_atom": 5.07, "band_gap_eV": 0.0, "states_at_fermi_level_per_eV_per_atom": 0.07, "unenhanced_sommerfeld_coefficient_mJ_per_K2_per_mol_of_atoms": 0.16, "density_g_per_cm3": 5.49, "volume_Å3_per_atom": 25.37, "magnetic_order": "antiferromagnetic", "kind_of_order_is_decided_in_this_method": true, "net_moment_μB_per_formula_unit": 0.0, "dimensions_of_bonding": 3, "is_polar": false, "nearest_neighbours_Å": {"Nb–Se": 2.56, "Sr–Se": 2.99}, "neighbours": {"Sr": "6 Se (2 at 2.99 and 4 at 3.10 Å)", "Nb1": "6 Se (2 at 2.60, 2 at 2.63 and 2 at 2.71 Å) and 3 Nb (1 at 2.91 and 2 at 3.14 Å) [NbSe₆ octahedron, angles 76 to 112°]", "Nb2": "6 Se at 2.56 to 2.72 Å and 2 Nb at 3.14 Å [NbSe₆ octahedron, angles 80 to 106°]", "Se1": "3 Nb (2 at 2.71 and 1 at 2.72 Å) and 1 Sr at 2.99 Å", "Se2": "3 Nb (1 at 2.56 and 2 at 2.60 Å)", "Se3": "3 Nb (1 at 2.57, 1 at 2.63 and 1 at 2.70 Å) and 1 Sr at 3.10 Å"}, "shortest_distances_of_other_pairs_Å": {"Sr–Nb": 3.8}, "lowest_mixture_of_other_formulas": [{"formula": "SrNb3Se6", "space_group": "P6_3/mcm", "share_of_atoms": 0.769, "formation_energy_eV_per_atom": -1.319, "structure_is_by_analogy": true}, {"formula": "NbSe2", "space_group": "P6_3/mmc", "share_of_atoms": 0.231, "formation_energy_eV_per_atom": -1.009, "structure_is_from": "the Materials Project"}], "energy_above_that_mixture_meV_per_atom": 76}, "notes_on_the_results": {"notes": ["The states at the Fermi level are averaged over about 0.1 eV. Its bands overlap so little that this average may be what gives it most of them, so they and the Sommerfeld coefficient are only rough.", "Through its 6 Se, Sr shares faces with 2 Nb, and corners with 12 Nb. Through its 6 Se, Nb1 shares edges with 6 Nb, and corners with 4 Sr. Through its 6 Se, Nb2 shares a face with 1 Sr, edges with 6 Nb, and corners with 2 Sr.", "Any gap is under 0.05 eV, as the valence and conduction bands touch or nearly do. They are at most 0.02 eV apart.", "Its bands, in r²SCAN+rVV10, touch or overlap only slightly, and that functional can close a real gap."]}, "run_times": {"relaxation_and_ground_state": ["The learned potential PET-MAD, first guess at the structure, which DFT may not use (13 atoms): 14 s on 4 vCPUs (AMD EPYC).", "r²SCAN+rVV10 single point (13 atoms, 36 k-points, spin-polarised): 19 s on 4 vCPUs (AMD EPYC).", "r²SCAN+rVV10 single point, 27 runs: from 5 s (13 atoms, 100 k-points, light settings) to 62 s (13 atoms, 294 k-points, spin-polarised) on 16 vCPUs, summing to 11 min.", "r²SCAN+rVV10 relaxation, 2 runs (13 atoms, spin-polarised, 6 steps): 44 s (5×5×5 k-mesh) and 54 s (120 k-points) on 16 vCPUs (AMD EPYC).", "r²SCAN+rVV10 single point with band energies, 3 runs (13 atoms, 294 k-points, spin-polarised): from 37 s (bands at 25 k-points) to 1.9 min (bands at 215 k-points) on 16 vCPUs, summing to 3.3 min.", "Together these used 4.3 vCPU-hours."]}}